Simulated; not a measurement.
{"formula": "La2PdCu3Sn4", "space_group": "P-4m2", "property": "electric field gradients and quadrupole couplings", "method": {"name": "r²SCAN", "program": "dft", "known_error": "In our tests on 74 crystals, 83 quadrupole couplings of various elements lay typically 10% from the measured ones, and within 25% four times in five, though small ones can be far off."}, "notes": ["Spin–orbit coupling is left out, which can move the gradients at and beside Sn. In our tests it moved some heavy elements' by next to nothing, and Bi's in Bi₂Se₃ by over half."], "caution": "Some of these results are doubtful; see the notes after them.", "structure": {"cell": {"a": 4.55, "c": 10.54}, "sites": [["La", "2g", 0, 0.5, 0.242], ["Pd", "1a", 0, 0, 0], ["Cu", "1b", 0.5, 0.5, 0], ["Cu", "2g", 0, 0.5, 0.6301], ["Sn", "1c", 0.5, 0.5, 0.5], ["Sn", "1d", 0, 0, 0.5], ["Sn", "2g", 0, 0.5, 0.8723]], "relaxed_in": "r²SCAN", "starting_structure": "a calculated one from the Alexandria database"}, "values": {"sites": null}, "ground_state": {"method": "r²SCAN", "program": "dft", "energy_above_hull_meV_per_atom": 13, "magnetic_order": "none"}, "notes_on_the_results": {"notes": ["The gradients are for atoms at rest. Vzz is the tensor's principal value of largest size, in 10²¹ V/m², and η its asymmetry. C_Q is the size of eQVzz/h, for ⁶³Cu, which has spin 3/2 and Q = −220 mb (Stone, IAEA, INDC(NDS)-0833, 2021). A site's number counts its element's sites in the structure's order. None is given as a value, since a gradient at Cu didn't settle.", "At Cu1, Vzz = −0.78 along c and η = 0, so ⁶³Cu has C_Q = 4.14 MHz and its NQR line at 2.07 MHz.", "The gradient at Cu2 didn't settle, since its Vzz of about +0.11 changes by 0.09 on a coarser mesh of k-points.", "By Löwdin's projections, Cu1's d orbitals hold 9.74 electrons, and dxy + dx²−y² − (dxz + dyz)/2 − dz² is +0.01, with z along the axis of Vzz. These counts move charge from anions to cations, so they compare only between sites with like neighbours, and to about 0.03 electron. A positive imbalance makes Vzz more positive, but uneven p orbitals, which aren't counted, often outweigh it.", "Vzz at other sites: La +2.77, Pd −1.31, Sn1 −17.9, Sn2 −17.3, Sn3 −2.79 (with η = 0.87, so of unsure sign).", "At another element's site that isn't called unsure, a coarser mesh of k-points may change the gradient by up to a quarter, or by 0.04 × 10²¹ V/m² where it is small."]}, "run_times": {"this_property": ["r²SCAN single point with electric field gradients (10 atoms, 1,800 k-points): 45 s on 16 vCPUs (AMD EPYC).", "r²SCAN single point with electric field gradients (10 atoms, 800 k-points): 71 s on 4 vCPUs (AMD EPYC).", "r²SCAN single point (10 atoms, 384 k-points): 49 s on 4 vCPUs (AMD EPYC).", "Together these used 20 vCPU-minutes."]}}